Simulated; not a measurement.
{"material": "amorphous Mg₀.₇P₀.₃O₁.₄₅ on 4H-SiC", "family": "amorphous insulators on GaN and silicon carbide", "design": {"channel": "4H-SiC", "host": "Mg", "guest": "P", "share": 0.3, "nitrogen": 0}, "what": "one cell of amorphous Mg₀.₇P₀.₃O₁.₄₅", "formula": "Mg33O68P14", "method": "Quenched from the melt with the learned potential PET-MAD, which also gave the vibrations, and relaxed with its cell in r²SCAN (our DFT code). The gap with vibrations is from one snapshot, so its difference from the gap at rest is noisy. A gap is at Γ. It passes over one filled level for every 20 anions, and up to as many empty ones that are spread over fewer than ten atoms. The optical permittivity is from r²SCAN in VASP.", "check_against_measurements": {"summary": "Barriers for holes were compared with 18 photoemission values from three groups, mostly of simple oxides on GaN. A change of insulator within one group's values was 0.63 eV off, against 1.03 eV for predicting no change, but among the metal oxides alone it was hardly better than predicting no change. Barriers for electrons failed the same check (1.6 eV off, no better than no change), and oxynitrides, the interface's own dipole and the other properties are unchecked.", "properties": {"barrier for holes": {"bar": "missed, with an error in a change of 0.63 eV, where 0.5 was allowed and predicting no change gives 1.03", "least_change_taken_as_resolved": "0.65 eV"}}, "failed": {"barrier for electrons": "an error in a change of 1.63 eV, against a bar of 0.50 and 1.60 for predicting no change"}}, "known_limit": "Against 12 measured cases on GaN and SiC, ten of this method's conduction edges were within about 0.8 eV, as often high as low. MgO's was about 3 eV too low, and that of an oxide of Al and Ti 1.5 eV too high. So a change in the barrier for electrons between insulators was no better than predicting none.", "caveats": ["By our own rule, a cell is partly crystallised if its cations' strongest Bragg peak is over half a perfect crystal's. Glassy ones have 0.15 to 0.4 of it, and some lie between.", "The hybrid's gaps of these glasses can miss those of real films by about 2 eV either way. Silica's is 9.9 eV against a measured 8.9 (Afanas'ev and Stesmans, 2000), and MgO's barriers on GaN are 2.3 eV for holes and 0.1 for electrons, against a measured 1.2 and 2.8 (Supardan and colleagues, 2019)."], "quench_ps": 13.8, "partly_crystallised": false, "density_g_cm3": 2.616, "optical_permittivity_zz": 2.406, "gap_ev": {"r2scan": 4.163, "hse06": 5.236, "dielectric_dependent_pbe0": 7.59, "dielectric_dependent_pbe0_with_vibrations": 7.354}, "cations": {"Mg": {"anions_around": 4.697, "median_bond_angstrom": 2.031}, "P": {"anions_around": 4.0, "median_bond_angstrom": 1.538}}, "largest_force_left_ev_angstrom": 0.01, "structure_from_learned_potential": {"lattice_angstrom": [[11.571, 0.0, 0.0], [0.0, 11.571, 0.0], [0.0, 0.0, 11.571]], "sites_fractional": [["O", 0.3905, 0.3508, 0.5629], ["O", 0.9086, 0.1302, 0.1854], ["O", 0.8209, 0.7676, 0.7416], ["O", 0.7496, 0.9325, 0.5933], ["Mg", 0.808, 0.759, 0.5679], ["Mg", 0.3274, 0.3257, 0.4085], ["Mg", 0.5105, 0.8024, 0.4415], ["Mg", 0.2686, 0.3694, 0.1404], ["O", 0.1997, 0.8956, 0.5515], ["P", 0.9075, 0.7406, 0.8406], ["O", 0.7066, 0.1613, 0.3825], ["Mg", 0.5383, 0.8128, 0.9239], ["P", 0.4051, 0.037, 0.3742], ["O", 0.0881, 0.3537, 0.165], ["Mg", 0.5, 0.2257, 0.1905], ["P", 0.5, 0.658, 0.6767], ["Mg", 0.1382, 0.5896, 0.8001], ["O", 0.1114, 0.4821, 0.6509], ["O", 0.1503, 0.6744, 0.9513], ["Mg", 0.2747, 0.7304, 0.5643], ["O", 0.8352, 0.3337, 0.3269], ["Mg", 0.8433, 0.4493, 0.4641], ["O", 0.1726, 0.5323, 0.1169], ["Mg", 0.1897, 0.3417, 0.8758], ["O", 0.6859, 0.3719, 0.465], ["O", 0.2036, 0.7444, 0.1534], ["Mg", 0.3946, 0.1889, 0.6119], ["P", 0.2186, 0.657, 0.0586], ["O", 0.8499, 0.7454, 0.9568], ["O", 0.2799, 0.5063, 0.4125], ["O", 0.8992, 0.9783, 0.0252], ["O", 0.253, 0.1979, 0.7036], ["O", 0.4769, 0.6957, 0.803], ["Mg", 0.5187, 0.9987, 0.1205], ["O", 0.7451, 0.7242, 0.4129], ["O", 0.2995, 0.3087, 0.9945], ["O", 0.2726, 0.4787, 0.8134], ["O", 0.5749, 0.6627, 0.0116], ["O", 0.4024, 0.5904, 0.2455], ["Mg", 0.6895, 0.4571, 0.7858], ["Mg", 0.1155, 0.8637, 0.707], ["Mg", 0.4459, 0.2679, 0.9372], ["O", 0.6844, 0.1668, 0.8052], ["P", 0.9961, 0.2169, 0.5012], ["O", 0.6235, 0.3372, 0.6881], ["O", 0.3183, 0.9505, 0.3294], ["O", 0.5248, 0.162, 0.0384], ["O", 0.5922, 0.5604, 0.6733], ["Mg", 0.9993, 0.9977, 0.8811], ["O", 0.5762, 0.773, 0.2878], ["Mg", 0.7523, 0.937, 0.7626], ["Mg", 0.8621, 0.2176, 0.8199], ["P", 0.3815, 0.5824, 0.3768], ["O", 0.3852, 0.606, 0.6305], ["O", 0.9592, 0.617, 0.8198], ["O", 0.037, 0.1321, 0.0014], ["O", 0.9887, 0.8645, 0.5618], ["O", 0.9338, 0.3196, 0.5576], ["Mg", 0.3938, 0.5612, 0.8873], ["Mg", 0.2028, 0.8487, 0.2763], ["O", 0.5742, 0.1408, 0.611], ["P", 0.0573, 0.4575, 0.0867], ["O", 0.4974, 0.5261, 0.4183], ["Mg", 0.8923, 0.5003, 0.9332], ["O", 0.6632, 0.924, 0.9025], ["O", 0.9132, 0.1217, 0.4671], ["O", 0.0628, 0.4287, 0.957], ["O", 0.7129, 0.9277, 0.3568], ["P", 0.5931, 0.2124, 0.722], ["O", 0.6857, 0.0094, 0.1223], ["O", 0.1292, 0.0292, 0.765], ["O", 0.4738, 0.0809, 0.2685], ["Mg", 0.5443, 0.4286, 0.5579], ["Mg", 0.7669, 0.8703, 0.0478], ["O", 0.3567, 0.1426, 0.4416], ["O", 0.8492, 0.3903, 0.7996], ["Mg", 0.7686, 0.0502, 0.2571], ["O", 0.0637, 0.2406, 0.791], ["O", 0.8947, 0.5718, 0.5624], ["O", 0.7274, 0.5277, 0.9383], ["O", 0.5339, 0.761, 0.6028], ["Mg", 0.5216, 0.4573, 0.2558], ["Mg", 0.898, 0.0111, 0.5966], ["P", 0.9192, 0.1076, 0.0526], ["Mg", 0.9789, 0.2632, 0.2608], ["Mg", 0.0576, 0.6197, 0.5693], ["Mg", 0.2808, 0.4584, 0.6442], ["O", 0.5295, 0.4624, 0.9238], ["O", 0.0047, 0.834, 0.8313], ["O", 0.0724, 0.146, 0.5946], ["P", 0.7085, 0.8005, 0.3103], ["Mg", 0.6525, 0.0276, 0.4952], ["O", 0.3452, 0.6312, 0.0337], ["O", 0.6148, 0.4867, 0.1241], ["Mg", 0.6706, 0.0914, 0.9717], ["O", 0.9432, 0.5132, 0.1079], ["O", 0.1202, 0.7281, 0.4471], ["O", 0.8256, 0.1806, 0.9893], ["O", 0.8877, 0.053, 0.7621], ["O", 0.1606, 0.7073, 0.6819], ["Mg", 0.9523, 0.4445, 0.6794], ["P", 0.0942, 0.8574, 0.477], ["O", 0.3667, 0.7089, 0.4208], ["O", 0.0742, 0.2563, 0.4031], ["O", 0.4724, 0.2136, 0.7786], ["P", 0.6133, 0.5358, 0.0043], ["O", 0.4897, 0.972, 0.4562], ["O", 0.0781, 0.9214, 0.3649], ["Mg", 0.4725, 0.7198, 0.1446], ["P", 0.7112, 0.2916, 0.3608], ["P", 0.132, 0.1538, 0.7196], ["O", 0.7765, 0.788, 0.2005], ["O", 0.3884, 0.3391, 0.2507], ["O", 0.4561, 0.8616, 0.0606], ["O", 0.6216, 0.3163, 0.2677]]}, "structure_after_r2scan": {"lattice_angstrom": [[11.564, -0.053, 0.183], [-0.053, 10.842, -0.029], [0.183, -0.029, 11.765]], "sites_fractional": [["O", 0.3847, 0.3343, 0.5479], ["O", 0.8973, 0.1356, 0.1802], ["O", 0.8343, 0.7692, 0.7327], ["O", 0.7619, 0.9359, 0.5836], ["Mg", 0.8463, 0.7639, 0.5589], ["Mg", 0.2952, 0.3091, 0.4118], ["Mg", 0.5253, 0.7746, 0.4425], ["Mg", 0.2599, 0.3786, 0.1541], ["O", 0.2111, 0.9186, 0.5499], ["P", 0.915, 0.7321, 0.8275], ["O", 0.7151, 0.1701, 0.3925], ["Mg", 0.5445, 0.8045, 0.9302], ["P", 0.4162, 0.0252, 0.3623], ["O", 0.0722, 0.355, 0.1861], ["Mg", 0.5028, 0.2478, 0.1827], ["P", 0.5102, 0.6524, 0.6968], ["Mg", 0.1462, 0.5854, 0.7815], ["O", 0.1204, 0.4741, 0.6433], ["O", 0.1575, 0.6693, 0.9376], ["Mg", 0.3199, 0.7824, 0.5894], ["O", 0.8358, 0.3591, 0.334], ["Mg", 0.8254, 0.5234, 0.4328], ["O", 0.1562, 0.5388, 0.1192], ["Mg", 0.1658, 0.3282, 0.9116], ["O", 0.6837, 0.3983, 0.4736], ["O", 0.1925, 0.7657, 0.1319], ["Mg", 0.3924, 0.166, 0.5961], ["P", 0.211, 0.6604, 0.0506], ["O", 0.8511, 0.713, 0.9416], ["O", 0.2555, 0.5202, 0.4295], ["O", 0.9054, 0.9737, 0.0213], ["O", 0.2508, 0.2105, 0.6877], ["O", 0.4675, 0.6995, 0.8151], ["Mg", 0.5155, 0.0015, 0.1218], ["O", 0.7584, 0.6955, 0.4022], ["O", 0.2893, 0.3017, 0.0133], ["O", 0.256, 0.4552, 0.8242], ["O", 0.5743, 0.643, 0.024], ["O", 0.3776, 0.6015, 0.2599], ["Mg", 0.684, 0.4558, 0.7906], ["Mg", 0.1125, 0.8635, 0.6963], ["Mg", 0.4317, 0.2614, 0.9391], ["O", 0.6789, 0.1597, 0.7975], ["P", 0.0164, 0.2369, 0.5058], ["O", 0.6052, 0.3394, 0.6899], ["O", 0.3431, 0.9332, 0.2983], ["O", 0.5252, 0.1636, 0.0372], ["O", 0.6327, 0.6014, 0.6951], ["Mg", 0.003, 0.0051, 0.8771], ["O", 0.5872, 0.7423, 0.2861], ["Mg", 0.7562, 0.9411, 0.7543], ["Mg", 0.8604, 0.227, 0.8126], ["P", 0.3606, 0.5948, 0.3905], ["O", 0.4269, 0.548, 0.6637], ["O", 0.9723, 0.6069, 0.7993], ["O", 0.0375, 0.1451, 0.0025], ["O", 0.0022, 0.8812, 0.5541], ["O", 0.9381, 0.3226, 0.5707], ["Mg", 0.3769, 0.551, 0.8848], ["Mg", 0.1984, 0.8512, 0.2711], ["O", 0.5666, 0.1272, 0.6126], ["P", 0.0357, 0.46, 0.1069], ["O", 0.4796, 0.5401, 0.4266], ["Mg", 0.881, 0.5092, 0.9398], ["O", 0.6757, 0.9125, 0.899], ["O", 0.9438, 0.144, 0.4397], ["O", 0.0335, 0.4206, 0.9812], ["O", 0.7201, 0.9123, 0.3513], ["P", 0.5811, 0.2044, 0.7232], ["O", 0.6844, 0.9986, 0.1167], ["O", 0.1387, 0.0292, 0.7656], ["O", 0.4957, 0.09, 0.2722], ["Mg", 0.526, 0.4287, 0.5599], ["Mg", 0.7729, 0.856, 0.0416], ["O", 0.3494, 0.1209, 0.4345], ["O", 0.8438, 0.4044, 0.7924], ["Mg", 0.7527, 0.0539, 0.2509], ["O", 0.0629, 0.245, 0.7926], ["O", 0.9271, 0.5973, 0.5413], ["O", 0.7134, 0.4759, 0.9679], ["O", 0.4975, 0.7617, 0.6127], ["Mg", 0.5036, 0.4641, 0.2729], ["Mg", 0.9055, 0.0321, 0.5871], ["P", 0.9174, 0.113, 0.05], ["Mg", 0.9718, 0.2501, 0.2866], ["Mg", 0.1111, 0.6036, 0.531], ["Mg", 0.2768, 0.411, 0.6628], ["O", 0.5174, 0.4504, 0.907], ["O", 0.0109, 0.8318, 0.8306], ["O", 0.0697, 0.1413, 0.5972], ["P", 0.7178, 0.7788, 0.301], ["Mg", 0.6543, 0.0248, 0.492], ["O", 0.3379, 0.6207, 0.0381], ["O", 0.5444, 0.4379, 0.1138], ["Mg", 0.6703, 0.0885, 0.9685], ["O", 0.928, 0.5288, 0.1331], ["O", 0.1282, 0.7518, 0.4208], ["O", 0.8254, 0.1836, 0.9823], ["O", 0.8939, 0.0568, 0.7556], ["O", 0.1917, 0.7117, 0.6693], ["Mg", 0.9512, 0.4708, 0.6697], ["P", 0.1114, 0.8833, 0.4696], ["O", 0.3597, 0.7266, 0.4373], ["O", 0.1108, 0.2879, 0.4255], ["O", 0.462, 0.1946, 0.7835], ["P", 0.5902, 0.5036, 0.0078], ["O", 0.4957, 0.9558, 0.4463], ["O", 0.1025, 0.9657, 0.3676], ["Mg", 0.4571, 0.7134, 0.1438], ["P", 0.7134, 0.3109, 0.3726], ["P", 0.1325, 0.159, 0.7165], ["O", 0.7873, 0.767, 0.1923], ["O", 0.3735, 0.3388, 0.2639], ["O", 0.456, 0.859, 0.0582], ["O", 0.6225, 0.3317, 0.2831]]}, "run_times": ["r²SCAN and HSE06 on the channel's crystal in our DFT code (8 atoms): 8 s on 16 vCPUs (Intel Xeon).", "melt, quench and vibrations of the glass with PET-MAD, 6 runs (115 atoms): 2,301 to 2,423 s each on 4 vCPUs (AMD EPYC).", "r²SCAN relaxation of the glass in our DFT code, 6 runs (115 atoms): 158 to 1,501 s each on 16 vCPUs (Intel Xeon).", "levels of the glass in our DFT code, once with HSE06 and twice with dielectric-dependent PBE0, 6 runs (115 atoms): 297 to 558 s each on 16 vCPUs (Intel Xeon).", "melt and quench of the insulator on the channel with PET-MAD, 10 runs (293 atoms): 1,049 to 2,236 s each on 16 vCPUs (AMD EPYC).", "r²SCAN relaxation of the stack in our DFT code, 10 runs (389 atoms): 240 to 535 s each on 16 vCPUs (Intel Xeon)."]}